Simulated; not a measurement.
{"formula": "MnFeAs", "space_group": "Pnma", "property": "a calculation that gave no result", "of": {"calculation": "magnetocrystalline anisotropy", "settings": {"functional": "r2SCAN", "self-consistent": false}}, "method": {"name": "magnetocrystalline anisotropy, for the crystal as relaxed in r²SCAN", "program": "dft"}, "notes": ["The remaining notes are on the crystal's structure and ground state.", "r²SCAN puts the magnetic metals Cr, Fe and Co too low in energy beside many of their compounds, so one that has been made can seem unstable, most of all where that element is among its competing phases.", "r²SCAN can give a metal moments that are too large, or that the real one lacks, and can choose the wrong order.", "r²SCAN's large moments on Mn made several metals' volumes over 5% too large in our tests."], "caution": "The crystal's structure or ground state is in some doubt; see the notes after the results.", "structure": {"cell": {"a": 6.507, "b": 3.665, "c": 7.298}, "sites": [["Mn", "4c", 0.0486, 0.25, 0.1694], ["Fe", "4c", 0.1188, 0.25, 0.5535], ["As", "4c", 0.2454, 0.25, 0.8655]], "relaxed_in": "r²SCAN", "starting_structure": "a calculated one from the Alexandria database"}, "ground_state": {"method": "r²SCAN", "program": "dft", "energy_above_hull_meV_per_atom": 75, "magnetic_order": "ferrimagnetic"}, "notes_on_the_results": {"notes": ["The anisotropy is not settled, since the spins' response to spin–orbit coupling comes out unstable. An unstable response may be the method's fault, or the calculated collinear order may be no minimum.", "The remaining notes are on the crystal's structure and ground state.", "Another structure of this formula, one from the Materials Project in space group P4/nmm, lies 69 meV per atom below the crystal.", "In its magnetic order, a distortion strains the crystal by up to 0.4% and shifts atoms by up to 0.07 Å, which is averaged out in the structure that is given."]}, "run_times": {"this_calculation": ["r²SCAN single point with force-theorem magnetic anisotropy, stopped by an error, 3 runs (12 atoms, 216 k-points, spin-polarised): 79 s to 6.5 min each on 16 vCPUs, summing to 14 min."]}}